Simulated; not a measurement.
{"formula": "LiTlPbCl6", "space_group": "P-31c", "property": "relaxed structure and formation energy", "method": {"name": "r²SCAN+rVV10", "program": "dft"}, "notes": ["A learned potential took the relaxation's first steps, and DFT finished it. No distortion of lower symmetry was looked for, except any that an order of spins or orbitals brings, so the crystal may be unstable against one.", "The values with spin–orbit coupling rest on a further run, with no atom moved. All the others leave it out. In our tests on four compounds of Pb, formation energies lay 0.12 eV per atom below measured enthalpies on average without the coupling, and 0.03 below with it.", "The hull is built from a list of measured and predicted phases of these elements, in the same method. Most of those were relaxed by a learned potential and then loosely by DFT, which in a few left the potential's cell as it was.", "Without spin–orbit coupling, which lowers free atoms of Tl, Pb, Bi and Po, the cohesive energy is too high.", "Through its 6 Cl, Li shares edges with 3 Tl, and corners with 6 Pb. Through its 6 Cl, Tl shares edges with 3 Li, and corners with 6 Pb. Through its 6 Cl, Pb shares corners with 6 Li and 6 Tl.", "The formation energy is relative to bcc Li, hcp Tl, fcc Pb and Cl₂ molecules.", "Our list of phases has no other structure of this formula, so none was compared.", "The gap of a halide in r²SCAN+rVV10 is typically 25 to 35% too narrow, by our tests."], "structure": {"cell": {"a": 6.596, "c": 12.407}, "sites": [["Li", "2c", "1/3", "2/3", 0.25], ["Tl", "2d", "2/3", "1/3", 0.25], ["Pb", "2b", 0, 0, 0], ["Cl", "12i", 0.0066, 0.3644, 0.1317]], "relaxed_in": "r²SCAN+rVV10", "before_relaxation": {"source": "a calculated one from the Alexandria database", "space_group": "P-31c", "cell": {"a": 6.715, "c": 12.628}, "sites": [["Li", "2c", "1/3", "2/3", 0.25], ["Tl", "2d", "2/3", "1/3", 0.25], ["Pb", "2b", 0, 0, 0], ["Cl", "12i", 0.005, 0.3608, 0.1329]]}}, "values": {"formation_energy_eV_per_atom": -1.357, "energy_above_hull_meV_per_atom": 20, "cohesive_energy_eV_per_atom": 3.02, "band_gap_eV": 2.18, "gap_is_direct": false, "least_direct_gap_eV": 2.25, "density_g_per_cm3": 4.48, "volume_Å3_per_atom": 25.97, "magnetic_order": "none", "formation_energy_with_spin_orbit_eV_per_atom": -1.311, "band_gap_with_spin_orbit_eV": 2.13, "least_direct_gap_with_spin_orbit_eV": 2.16, "dimensions_of_bonding": 3, "is_polar": false, "nearest_neighbours_Å": {"Li–Cl": 2.55, "Tl–Cl": 2.6, "Pb–Cl": 2.89}, "neighbours": {"Li": "6 Cl at 2.55 Å [LiCl₆ octahedron, angles 86 to 95°]", "Tl": "6 Cl at 2.60 Å [TlCl₆ octahedron, angles 83 to 95°]", "Pb": "6 Cl at 2.89 Å [PbCl₆ octahedron]", "Cl": "1 Li at 2.55 Å, 1 Tl at 2.60 Å and 1 Pb at 2.89 Å"}, "shortest_distances_of_other_pairs_Å": {"Li–Tl": 3.81}, "lowest_mixture_of_other_formulas": [{"formula": "TlCl3", "space_group": "C2/m", "share_of_atoms": 0.444, "formation_energy_eV_per_atom": -0.939, "structure_is_from": "the Materials Project"}, {"formula": "PbCl2", "space_group": "Pnma", "share_of_atoms": 0.333, "formation_energy_eV_per_atom": -1.464, "structure_is_from": "the Materials Project"}, {"formula": "LiCl", "space_group": "Fm-3m", "share_of_atoms": 0.222, "formation_energy_eV_per_atom": -2.126, "structure_is_from": "the Materials Project"}], "energy_above_that_mixture_meV_per_atom": 20}, "notes_on_the_results": {"notes": ["No moments survive from a start with parallel spins.", "The band gap is indirect, from a point near k = (0.33, 0.33, 0.33) to M. The least direct gap lies at a point near k = (0.36, 0.29, 0.39). Here k is in the reciprocal axes of the conventional cell."], "on_the_method": {"known_error": "On compounds with a large volume per atom in our tests, it missed measured formation enthalpies by 0.06 eV per atom and volumes by 1.7% on average. Its competing phases and elements may have used any of our builds. Put on one zero, their energies agreed within 0.13 meV per atom in nine of ten, but about one magnetic run in fifty ended in another state."}}, "run_times": {"relaxation_and_ground_state": ["The learned potential PET-MAD, first guess at the structure, which DFT may not use (18 atoms): 8 s on 4 vCPUs (AMD EPYC).", "r²SCAN+rVV10 single point, 2 runs (18 atoms): 8 s (18 k-points) and 30 s (32 k-points, spin-polarised) on 4 vCPUs (Intel Xeon).", "r²SCAN+rVV10 single point (18 atoms, 108 k-points): 8 s on 16 vCPUs (Intel Xeon).", "r²SCAN+rVV10 relaxation (18 atoms, 32 k-points, 6 steps): 11 s on 16 vCPUs (Intel Xeon).", "r²SCAN+rVV10 single point with band energies, 3 runs (18 atoms, 32 k-points): from 9 s (bands at 31 k-points) to 11 s (bands at 28 k-points) on 16 vCPUs (Intel Xeon), summing to 30 s.", "r²SCAN+rVV10+SOC single point with band energies (18 atoms, 18 k-points, bands at 11 k-points): 22 s on 16 vCPUs (Intel Xeon).", "Together these used 22 vCPU-minutes."]}}